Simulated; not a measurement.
{"formula": "Ti5C4N", "space_group": "R-3m", "property": "relaxed structure and formation energy", "method": {"name": "r²SCAN", "program": "dft", "known_error": "On alloys and other crystals with few anions or none in our tests, it missed measured formation enthalpies by 0.05 eV per atom and volumes by 1.5% on average. Its competing phases and elements may have used any of our builds. Put on one zero, their energies agreed within 0.13 meV per atom in nine of ten, but about one magnetic run in fifty ended in another state."}, "notes": ["A learned potential took the relaxation's first steps, and DFT finished it. No distortion of lower symmetry was looked for, except any that an order of spins or orbitals brings, so the crystal may be unstable against one.", "The hull is built from a list of measured and predicted phases of these elements, in the same method. Most of those were relaxed by a learned potential and then loosely by DFT, which in a few left the potential's cell as it was.", "In our tests the cohesive energies of 22 transition metals missed by 0.4 eV per atom on average, and a compound carries its elements' errors in proportion.", "The states at the Fermi level are averaged over about 0.1 eV.", "A label such as Ti1 counts that element's sites, in the structure's order.", "The formation energy is relative to ω-Ti (lower in r²SCAN than its usual form), graphite and N₂ molecules."], "structure": {"cell": {"a": 3.049, "c": 37.266}, "sites": [["Ti", "3a", 0, 0, 0], ["Ti", "6c", 0, 0, 0.2006], ["Ti", "6c", 0, 0, 0.3996], ["C", "6c", 0, 0, 0.1011], ["C", "6c", 0, 0, 0.2997], ["N", "3b", 0, 0, 0.5]], "relaxed_in": "r²SCAN", "before_relaxation": {"source": "a calculated one, made by putting other elements into a structure from the Materials Project or the Crystallography Open Database and relaxing it with the learned potential PET-OMat", "space_group": "R-3m", "cell": {"a": 3.055, "c": 37.414}, "sites": [["Ti", "3a", 0, 0, 0], ["Ti", "6c", 0, 0, 0.2003], ["Ti", "6c", 0, 0, 0.3999], ["C", "6c", 0, 0, 0.1009], ["C", "6c", 0, 0, 0.2998], ["N", "3b", 0, 0, 0.5]]}}, "values": {"formation_energy_eV_per_atom": -1.194, "energy_above_hull_meV_per_atom": 8, "cohesive_energy_eV_per_atom": 7.06, "band_gap_eV": 0.0, "states_at_fermi_level_per_eV_per_atom": 0.2, "unenhanced_sommerfeld_coefficient_mJ_per_K2_per_mol_of_atoms": 0.46, "density_g_per_cm3": 5.0, "volume_Å3_per_atom": 10.0, "magnetic_order": "none", "dimensions_of_bonding": 3, "is_polar": false, "nearest_neighbours_Å": {"Ti–C": 2.12, "Ti–N": 2.17}, "neighbours": {"Ti1": "6 C at 2.16 Å and 12 Ti (6 at 3.03 and 6 at 3.05 Å) [TiC₆ octahedron]", "Ti2": "3 C at 2.12 Å, 3 N at 2.17 Å and 12 Ti (3 at 3.04, 6 at 3.05 and 3 at 3.08 Å) [TiC₃N₃ octahedron]", "Ti3": "6 C (3 at 2.14 and 3 at 2.19 Å) and 12 Ti (3 at 3.03, 3 at 3.04 and 6 at 3.05 Å) [TiC₆ octahedron]", "C1": "6 Ti (3 at 2.12 and 3 at 2.19 Å)", "C2": "6 Ti (3 at 2.14 and 3 at 2.16 Å)", "N": "6 Ti at 2.17 Å"}, "lowest_mixture_of_other_formulas": [{"formula": "Ti3C2N", "space_group": "Immm", "share_of_atoms": 0.6, "formation_energy_eV_per_atom": -1.342, "structure_is_from": "Alexandria"}, {"formula": "TiC", "space_group": "Fm-3m", "share_of_atoms": 0.4, "formation_energy_eV_per_atom": -0.98, "structure_is_from": "the Materials Project"}], "energy_above_that_mixture_meV_per_atom": 3}, "notes_on_the_results": {"notes": ["Through their 6 C, Ti1 and Ti3 each share edges with 12 Ti, and corners with 6 Ti (Ti–C–Ti 177 to 179°). Through its 3 C and 3 N, Ti2 shares edges with 12 Ti, and corners with 6 Ti (Ti–C/N–Ti 177 to 180°).", "The crystal lies 8 meV per atom above another structure of this formula, one from Alexandria in space group Immm. That structure has a formation energy of −1.203 eV per atom and 10.0 Å³ per atom, and is listed with 10 atoms in its primitive cell. On its own mesh of k-points, that structure's gap is zero in r²SCAN.", "No lower state came from starting with parallel spins."]}, "run_times": {"relaxation_and_ground_state": ["The learned potential PET-MAD, first guess at the structure, which DFT may not use (10 atoms): 15 s on 4 vCPUs (Intel Xeon).", "r²SCAN single point, 5 runs (10 atoms): from 3 s (361 k-points, light settings) to 22 s (361 k-points, spin-polarised, light settings) on 4 vCPUs, summing to 47 s.", "r²SCAN relaxation, 2 runs (10 atoms): 7 s (400 k-points, 6 steps) and 47 s (1,024 k-points, 4 steps) on 4 vCPUs (AMD EPYC).", "r²SCAN single point with band energies (10 atoms, 578 k-points, bands at 228 k-points): 26 s on 4 vCPUs (Intel Xeon Platinum 8259CL).", "Together these used 9.5 vCPU-minutes."]}}